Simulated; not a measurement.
{"series": "Core levels of the products of the adsorption of compounds of Mo on bare Rh(111)", "what_changes": "the ligands", "about": "These values are gathered from the members' own records, and the series may have further members that aren't given here. A pair of members is compared in the methods that have both. The methods disagree on it if two put it in opposite orders, each by more than any stated margin, and it's otherwise too close to tell if one is within that margin. Signs are counted likewise. A percentage is null where the mean size is within the margin. Agreement between methods doesn't show that they're right.", "quantities": [{"quantity": "Mo 3d5/2 binding energy from the Fermi level, in eV", "methods_and_checks": ["Plane-wave PAW DFT in VASP 6.6.1, as the difference of total energies with and without a core hole, corrected on a surface for the hole's periodic images. Each functional takes the same structure, which r²SCAN+rVV10 in our DFT code relaxed, mostly from a learned potential's proposal. Each element's binding energies are tied to one measured line, so the functionals' agreement on their size shows little, and it's their changes between members that test them. The runs have a frozen core, and on our test molecules r²SCAN's 2p shifts of Al, Si, P and S were on average 6 to 7% larger than all-electron PySCF's, by up to 0.6 eV, and some metals' were off by as large a share or more. A small shift whose initial- and final-state parts nearly cancel can be off by a larger one. A member with unlike atoms of an element gives the sort that its note names. Unless the quantity names an element, that atom can be of another element from one member to the next, as the one that binds comes first. Outside metals each face has its own zero, its vacuum level, so a change of binding energy between faces includes that of their potentials, and spectra wouldn't show it as it stands. Members can differ in their site and coverage, and their own records have the known errors."], "members": [{"member": "MoOCl4", "note": "3d5/2 of Mo in Cl2MoO, bonded to O and 2 Cl, and to 2 Rh of the surface; its sort is unchecked against measurements", "r²SCAN": 229.32, "RPBE": 229.18, "PBEsol": 229.17}, {"member": "Mo(CO)6", "note": "", "r²SCAN": 227.49, "RPBE": 227.51, "PBEsol": 227.49}], "agreement": {"margin": 0.1, "all methods": {"on_each_member's_sign": {"agree": 2, "disagree": 0}, "on_each_pair's_order": {"agree": 1, "disagree": 0}}, "RPBE against r²SCAN": {"on_each_member's_sign": {"agree": 2, "disagree": 0}, "on_each_pair's_order": {"agree": 1, "disagree": 0}, "mean_difference": -0.06, "mean_absolute_difference_as_percent_of_the_mean_size": 0.0, "mean_absolute_difference_in_changes_between_members_as_percent_of_their_mean_size": 8.7}, "PBEsol against r²SCAN": {"on_each_member's_sign": {"agree": 2, "disagree": 0}, "on_each_pair's_order": {"agree": 1, "disagree": 0}, "mean_difference": -0.075, "mean_absolute_difference_as_percent_of_the_mean_size": 0.0, "mean_absolute_difference_in_changes_between_members_as_percent_of_their_mean_size": 8.2}}}, {"quantity": "shift of the named atom's line from the free molecule's, in eV", "methods_and_checks": ["Plane-wave PAW DFT in VASP 6.6.1, as the difference of total energies with and without a core hole, corrected on a surface for the hole's periodic images. Each functional takes the same structure, which r²SCAN+rVV10 in our DFT code relaxed, mostly from a learned potential's proposal. Each element's binding energies are tied to one measured line, so the functionals' agreement on their size shows little, and it's their changes between members that test them. The runs have a frozen core, and on our test molecules r²SCAN's 2p shifts of Al, Si, P and S were on average 6 to 7% larger than all-electron PySCF's, by up to 0.6 eV, and some metals' were off by as large a share or more. A small shift whose initial- and final-state parts nearly cancel can be off by a larger one. A member with unlike atoms of an element gives the sort that its note names. Unless the quantity names an element, that atom can be of another element from one member to the next, as the one that binds comes first. Outside metals each face has its own zero, its vacuum level, so a change of binding energy between faces includes that of their potentials, and spectra wouldn't show it as it stands. Members can differ in their site and coverage, and their own records have the known errors."], "members": [{"member": "MoOCl4", "note": "3d5/2 of Mo in Cl2MoO, bonded to O and 2 Cl, and to 2 Rh of the surface; counted from free MoOCl4's Mo bonded to O and 4 Cl; its sort is unchecked against measurements", "r²SCAN": -5.62, "RPBE": -5.41, "PBEsol": -5.08}, {"member": "Mo(CO)6", "note": "", "r²SCAN": -2.23, "RPBE": -2.24, "PBEsol": -2.02}], "agreement": {"margin": 0.1, "all methods": {"on_each_member's_sign": {"agree": 2, "disagree": 0}, "on_each_pair's_order": {"agree": 1, "disagree": 0}}, "RPBE against r²SCAN": {"on_each_member's_sign": {"agree": 2, "disagree": 0}, "on_each_pair's_order": {"agree": 1, "disagree": 0}, "mean_difference": 0.1, "mean_absolute_difference_as_percent_of_the_mean_size": 2.8, "mean_absolute_difference_in_changes_between_members_as_percent_of_their_mean_size": 6.5}, "PBEsol against r²SCAN": {"on_each_member's_sign": {"agree": 2, "disagree": 0}, "on_each_pair's_order": {"agree": 1, "disagree": 0}, "mean_difference": 0.375, "mean_absolute_difference_as_percent_of_the_mean_size": 9.6, "mean_absolute_difference_in_changes_between_members_as_percent_of_their_mean_size": 9.7}}}, {"quantity": "O 1s binding energy from the Fermi level, in eV", "methods_and_checks": ["Plane-wave PAW DFT in VASP 6.6.1, as the difference of total energies with and without a core hole, corrected on a surface for the hole's periodic images. Each functional takes the same structure, which r²SCAN+rVV10 in our DFT code relaxed, mostly from a learned potential's proposal. Each element's binding energies are tied to one measured line, so the functionals' agreement on their size shows little, and it's their changes between members that test them. The runs have a frozen core, and on our test molecules r²SCAN's 2p shifts of Al, Si, P and S were on average 6 to 7% larger than all-electron PySCF's, by up to 0.6 eV, and some metals' were off by as large a share or more. A small shift whose initial- and final-state parts nearly cancel can be off by a larger one. A member with unlike atoms of an element gives the sort that its note names. Unless the quantity names an element, that atom can be of another element from one member to the next, as the one that binds comes first. Outside metals each face has its own zero, its vacuum level, so a change of binding energy between faces includes that of their potentials, and spectra wouldn't show it as it stands. Members can differ in their site and coverage, and their own records have the known errors."], "members": [{"member": "MoOCl4", "note": "1s of O in Cl2MoO, bonded to Mo, and to Rh of the surface; its sort is unchecked against measurements", "r²SCAN": 530.25, "RPBE": 530.28, "PBEsol": 530.45}, {"member": "Mo(CO)6", "note": "", "r²SCAN": 530.83, "RPBE": 530.85, "PBEsol": 530.98}], "agreement": {"margin": 0.1, "all methods": {"on_each_member's_sign": {"agree": 2, "disagree": 0}, "on_each_pair's_order": {"agree": 1, "disagree": 0}}, "RPBE against r²SCAN": {"on_each_member's_sign": {"agree": 2, "disagree": 0}, "on_each_pair's_order": {"agree": 1, "disagree": 0}, "mean_difference": 0.025, "mean_absolute_difference_as_percent_of_the_mean_size": 0.0, "mean_absolute_difference_in_changes_between_members_as_percent_of_their_mean_size": 1.7}, "PBEsol against r²SCAN": {"on_each_member's_sign": {"agree": 2, "disagree": 0}, "on_each_pair's_order": {"agree": 1, "disagree": 0}, "mean_difference": 0.175, "mean_absolute_difference_as_percent_of_the_mean_size": 0.0, "mean_absolute_difference_in_changes_between_members_as_percent_of_their_mean_size": 8.6}}}, {"quantity": "shift from the substrate's own line, of a surface atom that the species has changed, in eV", "methods_and_checks": ["Plane-wave PAW DFT in VASP 6.6.1, as the difference of total energies with and without a core hole, corrected on a surface for the hole's periodic images. Each functional takes the same structure, which r²SCAN+rVV10 in our DFT code relaxed, mostly from a learned potential's proposal. Each element's binding energies are tied to one measured line, so the functionals' agreement on their size shows little, and it's their changes between members that test them. The runs have a frozen core, and on our test molecules r²SCAN's 2p shifts of Al, Si, P and S were on average 6 to 7% larger than all-electron PySCF's, by up to 0.6 eV, and some metals' were off by as large a share or more. A small shift whose initial- and final-state parts nearly cancel can be off by a larger one. A member with unlike atoms of an element gives the sort that its note names. Unless the quantity names an element, that atom can be of another element from one member to the next, as the one that binds comes first. Outside metals each face has its own zero, its vacuum level, so a change of binding energy between faces includes that of their potentials, and spectra wouldn't show it as it stands. Members can differ in their site and coverage, and their own records have the known errors."], "members": [{"member": "MoOCl4", "note": "3d5/2 of surface Rh bonded to 9 Rh, and to O of the species; its sort is unchecked against measurements", "r²SCAN": -0.1, "RPBE": -0.13, "PBEsol": -0.13}, {"member": "Mo(CO)6", "note": "3d5/2 of surface Rh bonded to 9 Rh, and to C of the species; its sort is unchecked against measurements", "r²SCAN": -0.33, "RPBE": -0.33, "PBEsol": -0.34}], "agreement": {"margin": 0.1, "all methods": {"on_each_member's_sign": {"agree": 1, "disagree": 0, "too_close_to_tell": 1}, "on_each_pair's_order": {"agree": 1, "disagree": 0}}, "RPBE against r²SCAN": {"on_each_member's_sign": {"agree": 1, "disagree": 0, "too_close_to_tell": 1}, "on_each_pair's_order": {"agree": 1, "disagree": 0}, "mean_difference": -0.015, "mean_absolute_difference_as_percent_of_the_mean_size": 7.0, "mean_absolute_difference_in_changes_between_members_as_percent_of_their_mean_size": 13.0}, "PBEsol against r²SCAN": {"on_each_member's_sign": {"agree": 1, "disagree": 0, "too_close_to_tell": 1}, "on_each_pair's_order": {"agree": 1, "disagree": 0}, "mean_difference": -0.02, "mean_absolute_difference_as_percent_of_the_mean_size": 9.3, "mean_absolute_difference_in_changes_between_members_as_percent_of_their_mean_size": 8.7}}}]}